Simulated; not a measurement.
{"formula": "GeSiSe3", "space_group": "C2/m", "property": "Seebeck coefficient against doping and temperature", "of": {"carriers": "holes"}, "method": {"name": "Boltzmann equation at a constant relaxation time, on HSE06's bands with spin–orbit coupling, as our own script fitted them to its levels and r²SCAN's", "program": "The DFT code and BoltzTraP2 26.3.1", "known_error": "In our only tests with gaps over 1 eV in r²SCAN, on three oxides and TiCoSb, whose gaps reach 2.2 eV, it fell short of all 14 measured coefficients, typically by a third. Our checks add no k-points between the lines that a note describes, so a value can occasionally be off by several times what they show, above all where many bands cross near an edge, as in a supercell."}, "notes": ["Each mass is that of one parabolic band with as many holes and the same conductivity or Seebeck coefficient.", "While one sign of carrier conducts, the coefficient depends on how the relaxation time changes with energy, and not on its length. The second set of values has scattering in proportion to the density of states, which in doped crystals missed measurements by more, nearly always falling short, and sometimes had the wrong sign.", "The highest power factor is sought among the dopings of 10¹⁷ to 10²¹ per cm³ that give the coefficient the carriers' own sign, and leave the Fermi level within 0.5 eV of the gap.", "Doping only moves the Fermi level in the static crystal's bands, which is crude at 10²¹ per cm³. Phonon drag and polarons are left out, and whether the crystal can be so doped or so heated isn't calculated."], "caution": "Some of these results are doubtful; see the notes after them.", "structure": {"cell": {"a": 11.943, "b": 3.627, "c": 11.646, "beta": 91.08}, "sites": [["Ge", "4i", 0.101, 0, 0.1245], ["Si", "4i", 0.3911, 0, 0.296], ["Se", "4i", 0.1478, 0, 0.5868], ["Se", "4i", 0.312, 0, 0.1205], ["Se", "4i", 0.4155, 0, 0.7193]], "relaxed_in": "r²SCAN+rVV10", "starting_structure": "a calculated one from the Alexandria database"}, "values": {"net_doping_per_cm3": [1e+18, 1e+19, 1e+20, 1e+21], "seebeck_coefficient_microvolt_per_K": {"300 K": [562, 365, 174, 22], "600 K": [632, 434, 238, 46], "900 K": [666, 468, 270, 79]}, "seebeck_coefficient_with_scattering_by_density_of_states_microvolt_per_K": {"300 K": [526, 329, 146, 39], "600 K": [617, 419, 228, 48], "900 K": [656, 459, 263, 57]}, "seebeck_coefficient_by_axis_microvolt_per_K": {"best conducting": {"300 K": [566, 369, 178, 22], "600 K": [636, 438, 241, 43], "900 K": [666, 468, 269, 69]}, "second": {"300 K": [530, 332, 135, null], "600 K": [578, 380, 180, null], "900 K": [647, 450, 260, 253]}, "third": {"300 K": [498, 300, null, null], "600 K": [null, null, null, null], "900 K": [null, null, null, null]}}, "conductivity_over_relaxation_time_1e18_per_ohm_m_s": {"300 K": [0.033, 0.33, 3.2, 25], "600 K": [0.03, 0.3, 2.9, 24], "900 K": [0.027, 0.27, 2.7, 22]}, "conductivity_over_relaxation_time_by_axis_1e18_per_ohm_m_s": {"best conducting": {"300 K": [0.089, 0.89, 8.8, 75], "600 K": [0.084, 0.84, 8.3, 69], "900 K": [0.078, 0.78, 7.7, 62]}, "second": {"300 K": [0.0071, 0.07, 0.61, null], "600 K": [0.0045, 0.044, 0.39, null], "900 K": [0.0034, 0.033, 0.31, 2.5]}, "third": {"300 K": [0.0019, 0.019, null, null], "600 K": [null, null, null, null], "900 K": [null, null, null, null]}}, "undoped_seebeck_coefficient_microvolt_per_K": {"900 K": -390}, "undoped_seebeck_coefficient_with_scattering_by_density_of_states_microvolt_per_K": {"900 K": -740}, "undoped_seebeck_coefficient_by_axis_microvolt_per_K": {"best conducting": {"900 K": -259}, "second": {"900 K": -864}, "third": {"900 K": -818}}, "undoped_conductivity_over_relaxation_time_1e18_per_ohm_m_s": {"900 K": 0.0006}, "undoped_conductivity_over_relaxation_time_by_axis_1e18_per_ohm_m_s": {"best conducting": {"900 K": 0.0014}, "second": {"900 K": 0.00033}, "third": {"900 K": 6.4e-05}}, "undoped_carriers_of_each_sign_per_cm3": {"900 K": 6400000000000000.0}, "fermi_level_below_the_valence_band_top_eV": {"300 K": [-0.11, -0.04, 0.03, 0.22], "600 K": [-0.26, -0.14, -0.02, 0.22], "900 K": [-0.44, -0.26, -0.07, 0.21]}, "conductivity_mass_in_electron_masses": {"300 K": [0.86, 0.86, 0.88, 1.1], "600 K": [0.94, 0.94, 0.96, 1.2], "900 K": [1.0, 1.0, 1.0, 1.3]}, "seebeck_mass_in_electron_masses": {"300 K": [1.7, 1.7, 1.7, 0.73], "600 K": [1.5, 1.5, 1.4, 0.78], "900 K": [1.3, 1.3, 1.2, 0.91]}, "highest_power_factor_over_relaxation_time_1e10_W_per_m_K2_s": {"300 K": 9.8, "600 K": 19, "900 K": 24}, "doping_at_that_power_factor_per_cm3": {"300 K": 1e+20, "600 K": 2e+20, "900 K": 3e+20}, "seebeck_coefficient_at_that_power_factor_microvolt_per_K": {"300 K": 157, "600 K": 173, "900 K": 181}, "gap_of_these_bands_eV": 1.55}, "ground_state": {"method": "r²SCAN+rVV10", "program": "dft", "energy_above_hull_meV_per_atom": 63, "magnetic_order": "none"}, "notes_on_the_results": {"notes": ["The bands are r²SCAN's, corrected by a fit to HSE06's own levels at 36 k-points. Near the edges the fit misses a point that is left out of it by about 4 meV, on average.", "The bands have a gap of 1.55 eV, against a gap of 1.08 eV in r²SCAN with spin–orbit coupling.", "Within 0.3 eV of their top, the valence bands have maxima at the zone-boundary point k = (1, 0, 0) (one valley). Here k is in the reciprocal axes of the conventional cell. Valleys with a barrier of under 15 meV between them count as one. Where two bands cross, the interpolation can make the crossing look like a valley.", "The sums count the calculated bands' states within 1.2 eV of the band edges, with BoltzTraP2's limit on the Fermi function's argument (fd._FD_XMAX) set to 60. For the second set, our script finds the mean squared velocity at each energy in bins of 0.005 meV, on up to eight randomly shifted k-meshes.", "BoltzTraP2 interpolated the bands from 946 k-points that symmetry leaves distinct, and misses further points near the edges by about 1 meV. The crystal's lattice planes lie up to 11.6 Å apart, so each k-point near a band edge was put on a line of 16 across the zone, at right angles to those planes. As a check, the sums were repeated with lines of half as many, and with a Fourier series that is smoother from one line to the next, each time with other random shifts. That changes the given tables of Seebeck coefficients and conductivities by 2% or less, with a coefficient's size taken as at least 86 μV/K and at most 500. The values along an axis are null wherever it conducts under 2% as well as the best, since the fit's errors of a few meV can exceed the bands' own dispersion along it.", "The undoped values hang on the gap, and the coefficient above all on the assumption that electrons and holes have the same relaxation time. At 900 K they hold only for a perfect crystal, since a real one's defects can outnumber so few carriers. At 300 and 600 K so few carriers cross the gap that they aren't given.", "The values without an axis are for grains of all orientations side by side. In so low a symmetry the axes are the conductivity's principal ones, which are found anew at each doping and temperature. It can conduct under 5% as well along the second and along the third as it does at best, so the coefficient there is of little use.", "The remaining notes are on the crystal's structure and ground state.", "At its size, the gap in r²SCAN+rVV10 is typically 20 to 40% too narrow, by our tests, and can be under half the real one."]}, "run_times": {"this_property": ["r²SCAN single point, 2 runs (10 atoms): 9 s (48 k-points) and 18 s (160 k-points) on 4 vCPUs (Intel Xeon 6975P-C).", "r²SCAN single point with band energies, 3 runs (10 atoms, 48 k-points): from 9 s (bands at 10 k-points) to 17 s (bands at 31 k-points) on 4 vCPUs (Intel Xeon), summing to 42 s.", "r²SCAN+SOC single point with band energies, 13 runs (10 atoms, 48 k-points): from 17 s (bands at 6 k-points) to 2.5 min (bands at 100 k-points) on 16 vCPUs, summing to 13 min.", "Gaussian-process model of a hybrid's correction to the bands, 3 runs: 1 to 2 s each on 4 vCPUs (AMD EPYC), summing to 5 s.", "HSE06+SOC single point with band energies, 2 runs (10 atoms, 15 k-points, light settings): 85 s (bands at 12 k-points) and 2.2 min (bands at 18 k-points) on 16 vCPUs (AMD EPYC).", "BoltzTraP2, band interpolation and Boltzmann transport, 3 runs (10 atoms, 9 bands): from 12 s (481 irreducible k-points) to 19 s (946 irreducible k-points) on 4 vCPUs (Intel Xeon), summing to 49 s.", "BoltzTraP2, band interpolation and search for valleys (10 atoms, 9 bands, 257 irreducible k-points): 4 s on 4 vCPUs (Intel Xeon).", "Together these used 4.5 vCPU-hours."]}}